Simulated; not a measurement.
{"material": "amorphous Al₀.₅Si₀.₅N₁.₁₇ on monolayer WSe₂", "family": "amorphous insulators on monolayer channels", "design": {"channel": "WSe2", "host": "Al", "guest": "Si", "share": 0.5, "nitrogen": 1}, "what": "one periodic stack of amorphous Al₀.₅Si₀.₅N₁.₁₇ and monolayer WSe₂, with two interfaces", "formula": "Al37W12H8N89Se24Si37", "method": "A stack is periodic, with one perfect trigonal prismatic sheet of 12 formula units between the two faces of a film of the insulator. The film was melted and quenched alone by the learned potential PET-MAD, with every mass set to 25 u, and four hydrogens on each face, which extra anions balance (two H₂O in an oxide). Restraints kept it within 21 Å, the anions apart, and each hydrogen on an anion near its face. That potential, with D3's dispersion, laid the sheet on the film and set the stack's height. Then r²SCAN+rVV10 relaxed its atoms for up to about eight steps at Γ, and r²SCAN at one other k-point lined up the sheet and the film's middle by the potentials at their atoms. The insulator's edges are medians over 5 cells of the glass alone, which PET-MAD quenched and r²SCAN relaxed. They are from PBE0 with 1/ε∞ of exact exchange, in one snapshot of PET-MAD's zero-point and 300 K vibrations. The sheet is cut from the 2H crystal, as r²SCAN+rVV10 relaxes that. Its edges are the free sheet's in HSE06, each moved as spin–orbit coupling moves r²SCAN's. The code is our DFT code, but for the crystal, the spin–orbit shifts and the glass's ε∞, which are VASP's.", "check_against_measurements": {"summary": "This method failed its check, against 20 barriers for holes by photoemission on MoS₂ and WS₂ of one or more layers. A change of insulator was 1.31 eV off (root mean square), where 0.5 was allowed and predicting no change gives 1.28. The values were 1.0 eV off, and the worst, one each of TiO₂ and ZnO, 2.5 eV. Three changes of channel on silica were 0.95 eV off, against 0.57. Six conduction edges by internal photoemission were from 0.4 eV too low to 1.4 eV too high. These figures are from before hydrogen was tethered to the anions in the melt. The channel's gap, which the barrier for electrons subtracts, is unchecked, as are the density, the permittivity and the bonds.", "properties": {}}, "caveats": ["The barriers rest on the dipoles of the film's faces, which the potential and the assumed amount of hydrogen set, and the standard errors leave that out. The potential feels no long-range field, and nothing keeps a film unpolarised. So a stack's barriers are for the film's middle, between faces whose own can differ by 2 eV. An insulator that is grown on a sheet may meet it quite differently, and its screening of the sheet's gap isn't included.", "A stack has a gap if r²SCAN gives it over 0.3 eV at its one k-point. The others are averaged in, and the mean is unsound if they are the majority.", "By our own rule, a cell is partly crystallised if its cations' strongest Bragg peak is over half a perfect crystal's. Glassy ones have 0.15 to 0.4 of it, and some lie between.", "The hybrid's gaps of these glasses can miss those of real films by about 2 eV either way. Silica's is 9.9 eV against a measured 8.9 (Afanas'ev and Stesmans, 2000).", "The quick quench leaves defects in some films, such as molecules of water, or silicon with under four anions."], "this_stack": {"electron_barrier_ev": 1.016, "hole_barrier_ev": 1.484, "r2scan_gap_at_one_k_point_ev": 1.39}, "mean_of_all_stacks": {"electron_barrier_ev": 1.005, "hole_barrier_ev": 1.495, "percent_with_a_gap": 93.75}, "partly_crystallised": false, "strongest_bragg_peak_of_the_cations": 0.179, "closest_pair_across_without_hydrogen": {"atoms": "Se–Al", "angstrom": 2.53}, "hydrogens_on_no_anion": 0, "oxygens_with_two_or_more_hydrogens": 0, "silicons_with_under_four_anions": 5, "quench_ps": 14.4, "structure_from_learned_potential": {"lattice_angstrom": [[11.424, 0.0, 0.0], [-5.712, 9.894, 0.0], [0.0, 0.0, 25.782]], "sites_fractional": [["W", 0.2099, 0.6632, 0.0681], ["Se", 0.8765, 0.3287, 0.0022], ["Se", 0.8779, 0.3283, 0.1309], ["W", 0.377, 0.9958, 0.0681], ["Se", 0.0437, 0.6624, 0.0033], ["Se", 0.0422, 0.6604, 0.1331], ["W", 0.2088, 0.1601, 0.0671], ["Se", 0.8788, 0.8286, 0.004], ["Se", 0.876, 0.8292, 0.1314], ["W", 0.3771, 0.4968, 0.0671], ["Se", 0.0432, 0.161, 0.0019], ["Se", 0.0434, 0.1632, 0.1311], ["W", 0.5437, 0.8296, 0.0676], ["Se", 0.21, 0.4974, 0.0035], ["Se", 0.2097, 0.4946, 0.1315], ["W", 0.5459, 0.3297, 0.0672], ["Se", 0.2093, 0.9921, 0.0037], ["Se", 0.2113, 0.9965, 0.1323], ["W", 0.7092, 0.6609, 0.0674], ["Se", 0.3783, 0.3284, 0.004], ["Se", 0.3765, 0.3286, 0.1315], ["W", 0.8767, 0.9964, 0.067], ["Se", 0.5439, 0.6635, 0.0027], ["Se", 0.543, 0.6617, 0.1317], ["W", 0.7104, 0.1619, 0.0669], ["Se", 0.3768, 0.8302, 0.0039], ["Se", 0.3773, 0.8293, 0.1328], ["W", 0.8765, 0.4953, 0.0674], ["Se", 0.5427, 0.1609, 0.0027], ["Se", 0.5448, 0.1643, 0.1316], ["W", 0.0445, 0.8279, 0.0686], ["Se", 0.7111, 0.4961, 0.0023], ["Se", 0.7101, 0.4955, 0.1322], ["W", 0.0433, 0.3283, 0.0665], ["Se", 0.7096, 0.9948, 0.0023], ["Se", 0.7108, 0.9963, 0.1317], ["N", 0.1361, 0.8713, 0.3752], ["Si", 0.7259, 0.8316, 0.738], ["Si", 0.6601, 0.4077, 0.8421], ["N", 0.7871, 0.4811, 0.6923], ["N", 0.9711, 0.874, 0.6054], ["N", 0.4701, 0.7427, 0.5209], ["Al", 0.0703, 0.9811, 0.3707], ["N", 0.5884, 0.205, 0.4593], ["Al", 0.1711, 0.0777, 0.8251], ["Si", 0.1356, 0.5373, 0.3586], ["N", 0.5199, 0.2975, 0.8764], ["N", 0.9809, 0.9947, 0.4364], ["N", 0.3827, 0.6434, 0.6355], ["Al", 0.2821, 0.8576, 0.3911], ["N", 0.6532, 0.1742, 0.6659], ["N", 0.9381, 0.6786, 0.305], ["Si", 0.8102, 0.1533, 0.3432], ["Si", 0.3705, 0.2527, 0.3176], ["N", 0.2601, 0.4965, 0.3424], ["Al", 0.5684, 0.4585, 0.3928], ["Al", 0.1199, 0.9859, 0.6486], ["Al", 0.3811, 0.2681, 0.7586], ["N", 0.4896, 0.8412, 0.8205], ["N", 0.0787, 0.6033, 0.6619], ["N", 0.7053, 0.2189, 0.3419], ["Al", 0.3721, 0.6878, 0.3261], ["N", 0.2184, 0.709, 0.3408], ["Al", 0.3157, 0.5397, 0.8556], ["N", 0.8602, 0.3497, 0.6155], ["Al", 0.2636, 0.699, 0.6705], ["Si", 0.4864, 0.6699, 0.5759], ["Si", 0.5877, 0.0914, 0.5018], ["N", 0.1749, 0.7681, 0.8345], ["N", 0.8147, 0.3597, 0.2473], ["Al", 0.8658, 0.355, 0.8061], ["Si", 0.1295, 0.2854, 0.8354], ["Si", 0.995, 0.8615, 0.747], ["N", 0.4157, 0.4323, 0.7275], ["N", 0.2534, 0.3642, 0.8898], ["N", 0.2567, 0.1128, 0.8912], ["Si", 0.525, 0.5387, 0.7725], ["N", 0.7096, 0.1632, 0.5479], ["N", 0.6552, 0.611, 0.3489], ["Si", 0.4513, 0.8198, 0.7554], ["N", 0.4631, 0.9799, 0.7495], ["N", 0.3259, 0.6841, 0.8932], ["N", 0.9742, 0.3691, 0.5089], ["Si", 0.6929, 0.2212, 0.2754], ["Al", 0.3339, 0.9345, 0.594], ["N", 0.0184, 0.9153, 0.8104], ["N", 0.4839, 0.5955, 0.8254], ["N", 0.2825, 0.8117, 0.4588], ["N", 0.438, 0.9978, 0.8699], ["N", 0.4598, 0.3074, 0.5253], ["Al", 0.409, 0.0125, 0.2924], ["N", 0.8288, 0.4703, 0.8446], ["Al", 0.2949, 0.1462, 0.5429], ["Al", 0.8151, 0.9022, 0.5953], ["Si", 0.5257, 0.8052, 0.6531], ["N", 0.5711, 0.344, 0.6238], ["N", 0.4507, 0.5149, 0.4256], ["Si", 0.2504, 0.9115, 0.4986], ["Al", 0.3029, 0.9979, 0.746], ["N", 0.1419, 0.5008, 0.4225], ["Al", 0.554, 0.5756, 0.2846], ["Al", 0.7584, 0.148, 0.6165], ["Al", 0.2674, 0.4455, 0.4124], ["N", 0.4812, 0.2872, 0.3675], ["N", 0.584, 0.8367, 0.715], ["N", 0.3432, 0.3283, 0.6262], ["N", 0.9327, 0.1573, 0.7364], ["N", 0.2181, 0.8929, 0.2739], ["Al", 0.1082, 0.3241, 0.5255], ["Al", 0.8895, 0.5043, 0.2935], ["N", 0.1817, 0.1365, 0.3267], ["Al", 0.5673, 0.0346, 0.8162], ["N", 0.3437, 0.114, 0.7993], ["Si", 0.7465, 0.5645, 0.74], ["N", 0.627, 0.7906, 0.6092], ["Si", 0.2861, 0.449, 0.2808], ["N", 0.6719, 0.6625, 0.7421], ["Si", 0.0098, 0.8021, 0.5583], ["N", 0.7548, 0.92, 0.7962], ["N", 0.8997, 0.734, 0.5063], ["Al", 0.0656, 0.1655, 0.2769], ["N", 0.204, 0.2336, 0.7874], ["N", 0.4212, 0.8976, 0.6492], ["Al", 0.3354, 0.4727, 0.673], ["N", 0.5754, 0.9573, 0.4645], ["Si", 0.8506, 0.1016, 0.7943], ["Al", 0.1274, 0.1262, 0.4767], ["N", 0.5732, 0.0687, 0.2549], ["Al", 0.6512, 0.8606, 0.4937], ["N", 0.13, 0.3703, 0.5945], ["Al", 0.36, 0.2893, 0.9063], ["N", 0.9727, 0.138, 0.8444], ["N", 0.2164, 0.321, 0.4688], ["Al", 0.9824, 0.3431, 0.2695], ["N", 0.8113, 0.9216, 0.5262], ["N", 0.4047, 0.4023, 0.2893], ["N", 0.8334, 0.0479, 0.6331], ["N", 0.1409, 0.92, 0.7121], ["Si", 0.4907, 0.4032, 0.5827], ["Si", 0.8334, 0.335, 0.5465], ["Si", 0.5052, 0.0609, 0.6905], ["Si", 0.3944, 0.1181, 0.8626], ["N", 0.907, 0.1677, 0.2942], ["Si", 0.8112, 0.7234, 0.3148], ["N", 0.0801, 0.0405, 0.2369], ["Al", 0.6072, 0.7784, 0.8432], ["N", 0.1669, 0.8239, 0.5557], ["N", 0.8836, 0.899, 0.7094], ["Al", 0.4124, 0.433, 0.4894], ["Si", 0.6132, 0.3467, 0.4912], ["N", 0.3013, 0.0758, 0.6096], ["N", 0.9996, 0.4565, 0.3222], ["N", 0.4883, 0.5326, 0.5533], ["Si", 0.0159, 0.4807, 0.4594], ["Al", 0.5491, 0.1805, 0.3873], ["N", 0.4503, 0.9981, 0.3648], ["Si", 0.8267, 0.5631, 0.4799], ["Si", 0.1628, 0.2451, 0.6094], ["N", 0.72, 0.6874, 0.2576], ["N", 0.9242, 0.6795, 0.7512], ["N", 0.4227, 0.9772, 0.5312], ["N", 0.3776, 0.1491, 0.2718], ["Si", 0.3425, 0.8192, 0.8577], ["N", 0.41, 0.6232, 0.2648], ["N", 0.7628, 0.4308, 0.5281], ["Si", 0.8332, 0.9338, 0.3947], ["Si", 0.2066, 0.0377, 0.2696], ["Al", 0.05, 0.43, 0.6408], ["Si", 0.4209, 0.8428, 0.4932], ["Si", 0.7156, 0.3444, 0.6492], ["Al", 0.1191, 0.2537, 0.7282], ["N", 0.5064, 0.7741, 0.3705], ["Si", 0.9246, 0.0595, 0.685], ["Al", 0.9988, 0.6276, 0.8113], ["Al", 0.1619, 0.5152, 0.7557], ["Al", 0.8892, 0.9366, 0.8468], ["N", 0.9888, 0.4953, 0.7622], ["N", 0.7488, 0.1712, 0.8081], ["Al", 0.579, 0.6803, 0.3976], ["N", 0.7469, 0.8223, 0.8874], ["N", 0.8895, 0.882, 0.344], ["N", 0.1601, 0.4152, 0.6976], ["Si", 0.9607, 0.5711, 0.708], ["N", 0.6654, 0.4864, 0.453], ["N", 0.7263, 0.8037, 0.438], ["N", 0.9442, 0.5652, 0.4424], ["N", 0.14, 0.1682, 0.5504], ["N", 0.1003, 0.1412, 0.6658], ["N", 0.417, 0.1565, 0.7031], ["Al", 0.5726, 0.9443, 0.3906], ["N", 0.1489, 0.4381, 0.8192], ["N", 0.7643, 0.0338, 0.3866], ["Si", 0.866, 0.856, 0.4807], ["N", 0.1402, 0.3453, 0.2506], ["Si", 0.1123, 0.7795, 0.3203], ["Si", 0.4081, 0.2208, 0.6455], ["N", 0.3013, 0.6889, 0.7389], ["N", 0.2288, 0.0411, 0.4845], ["N", 0.6183, 0.4472, 0.7843], ["H", 0.0243, 0.9753, 0.2088], ["H", 0.7608, 0.7241, 0.2225], ["H", 0.5604, 0.0586, 0.2158], ["H", 0.4276, 0.666, 0.2291], ["H", 0.7439, 0.7743, 0.9206], ["H", 0.244, 0.6481, 0.917], ["H", 0.1545, 0.8443, 0.8412], ["H", 0.2003, 0.3613, 0.9222]]}, "structure_after_r2scan": {"lattice_angstrom": [[11.424, 0.0, 0.0], [-5.712, 9.894, 0.0], [0.0, 0.0, 25.782]], "sites_fractional": [["W", 0.2338, 0.6702, 0.0679], ["Se", 0.9005, 0.3358, 0.0018], ["Se", 0.9021, 0.3355, 0.1312], ["W", 0.401, 0.0041, 0.0681], ["Se", 0.0677, 0.6698, 0.0028], ["Se", 0.0664, 0.6676, 0.1331], ["W", 0.2307, 0.1653, 0.067], ["Se", 0.9027, 0.8358, 0.0033], ["Se", 0.8985, 0.8346, 0.1311], ["W", 0.4, 0.5044, 0.0669], ["Se", 0.0658, 0.1674, 0.0014], ["Se", 0.0671, 0.1703, 0.1315], ["W", 0.568, 0.8366, 0.0673], ["Se", 0.2331, 0.5048, 0.0031], ["Se", 0.2335, 0.5021, 0.1321], ["W", 0.5704, 0.3368, 0.0664], ["Se", 0.2332, 0.9988, 0.0031], ["Se", 0.2345, 0.0034, 0.1331], ["W", 0.732, 0.6669, 0.0667], ["Se", 0.4002, 0.335, 0.0034], ["Se", 0.4003, 0.3352, 0.1308], ["W", 0.9002, 0.0036, 0.0668], ["Se", 0.5663, 0.6699, 0.002], ["Se", 0.5662, 0.6684, 0.1318], ["W", 0.7341, 0.1687, 0.0668], ["Se", 0.4011, 0.8386, 0.0035], ["Se", 0.4015, 0.8366, 0.1328], ["W", 0.9003, 0.5026, 0.0671], ["Se", 0.5673, 0.1679, 0.002], ["Se", 0.5696, 0.1726, 0.1316], ["W", 0.0687, 0.8353, 0.0684], ["Se", 0.7354, 0.5032, 0.0013], ["Se", 0.7337, 0.502, 0.1322], ["W", 0.0678, 0.3356, 0.0665], ["Se", 0.7334, 0.0022, 0.0018], ["Se", 0.7346, 0.0032, 0.1323], ["N", 0.1286, 0.868, 0.3753], ["Si", 0.7214, 0.8305, 0.7381], ["Si", 0.6597, 0.4079, 0.8439], ["N", 0.7832, 0.4801, 0.6931], ["N", 0.9663, 0.8742, 0.6049], ["N", 0.4652, 0.7408, 0.5214], ["Al", 0.0642, 0.9787, 0.3699], ["N", 0.5821, 0.2023, 0.4593], ["Al", 0.1669, 0.0765, 0.826], ["Si", 0.1278, 0.5348, 0.3582], ["N", 0.517, 0.2966, 0.8766], ["N", 0.9754, 0.9939, 0.4359], ["N", 0.3789, 0.6416, 0.6363], ["Al", 0.2747, 0.8544, 0.3912], ["N", 0.6475, 0.173, 0.6661], ["N", 0.9319, 0.6755, 0.3049], ["Si", 0.8019, 0.1484, 0.3423], ["Si", 0.3662, 0.2522, 0.3171], ["N", 0.2527, 0.494, 0.3422], ["Al", 0.5622, 0.4571, 0.3924], ["Al", 0.1149, 0.9856, 0.6482], ["Al", 0.3683, 0.2617, 0.758], ["N", 0.4868, 0.841, 0.8208], ["N", 0.0748, 0.6023, 0.6625], ["N", 0.6971, 0.2136, 0.3407], ["Al", 0.3654, 0.6861, 0.326], ["N", 0.2118, 0.7068, 0.3408], ["Al", 0.312, 0.5384, 0.8559], ["N", 0.855, 0.349, 0.6158], ["Al", 0.26, 0.6983, 0.6708], ["Si", 0.4823, 0.6681, 0.5762], ["Si", 0.5822, 0.0892, 0.5018], ["N", 0.1716, 0.7674, 0.835], ["N", 0.8081, 0.3556, 0.2467], ["Al", 0.863, 0.3544, 0.8068], ["Si", 0.1252, 0.2848, 0.8355], ["Si", 0.9915, 0.8616, 0.7472], ["N", 0.4142, 0.4295, 0.7286], ["N", 0.25, 0.3629, 0.8898], ["N", 0.2527, 0.113, 0.8916], ["Si", 0.5235, 0.5371, 0.7735], ["N", 0.7036, 0.1622, 0.5482], ["N", 0.6493, 0.6092, 0.3485], ["Si", 0.4472, 0.8188, 0.7558], ["N", 0.4585, 0.9792, 0.7499], ["N", 0.3225, 0.6833, 0.8933], ["N", 0.9689, 0.3688, 0.5095], ["Si", 0.6856, 0.2167, 0.2742], ["Al", 0.3284, 0.9326, 0.5943], ["N", 0.0146, 0.9154, 0.8106], ["N", 0.4804, 0.595, 0.8257], ["N", 0.2761, 0.8084, 0.4589], ["N", 0.433, 0.9969, 0.8698], ["N", 0.4529, 0.3048, 0.5252], ["Al", 0.4028, 0.009, 0.2926], ["N", 0.8283, 0.4692, 0.8464], ["Al", 0.2874, 0.1435, 0.543], ["Al", 0.8102, 0.9015, 0.5947], ["Si", 0.5216, 0.8045, 0.6533], ["N", 0.5666, 0.3431, 0.6241], ["N", 0.4452, 0.5135, 0.4255], ["Si", 0.2446, 0.9082, 0.499], ["Al", 0.2979, 0.9959, 0.7465], ["N", 0.1334, 0.4965, 0.4221], ["Al", 0.5478, 0.5753, 0.2842], ["Al", 0.7531, 0.1474, 0.6167], ["Al", 0.2617, 0.4445, 0.412], ["N", 0.4747, 0.2856, 0.3678], ["N", 0.5797, 0.8363, 0.7153], ["N", 0.3388, 0.3272, 0.6268], ["N", 0.927, 0.1552, 0.7364], ["N", 0.2123, 0.8912, 0.2737], ["Al", 0.103, 0.3232, 0.5251], ["Al", 0.8816, 0.5013, 0.2926], ["N", 0.1767, 0.1343, 0.3258], ["Al", 0.5628, 0.0341, 0.8164], ["N", 0.3389, 0.1129, 0.7995], ["Si", 0.745, 0.5661, 0.7409], ["N", 0.6229, 0.7885, 0.6098], ["Si", 0.2799, 0.4475, 0.2804], ["N", 0.6683, 0.6621, 0.7416], ["Si", 0.0047, 0.8006, 0.5582], ["N", 0.7513, 0.919, 0.7964], ["N", 0.895, 0.7332, 0.5062], ["Al", 0.0601, 0.1639, 0.276], ["N", 0.197, 0.231, 0.7871], ["N", 0.4173, 0.8966, 0.6497], ["Al", 0.3331, 0.4709, 0.6741], ["N", 0.5698, 0.9548, 0.4645], ["Si", 0.8451, 0.1002, 0.7944], ["Al", 0.1225, 0.1254, 0.4758], ["N", 0.5664, 0.062, 0.2552], ["Al", 0.6454, 0.8574, 0.4931], ["N", 0.1257, 0.3708, 0.5941], ["Al", 0.358, 0.2895, 0.907], ["N", 0.9676, 0.1376, 0.8444], ["N", 0.2117, 0.3202, 0.4683], ["Al", 0.9756, 0.3406, 0.2696], ["N", 0.805, 0.9195, 0.5258], ["N", 0.3991, 0.4015, 0.2889], ["N", 0.8282, 0.0471, 0.633], ["N", 0.1371, 0.9207, 0.7119], ["Si", 0.4863, 0.4014, 0.5825], ["Si", 0.8275, 0.334, 0.5466], ["Si", 0.4993, 0.0592, 0.6907], ["Si", 0.3904, 0.1179, 0.8629], ["N", 0.9005, 0.1645, 0.2938], ["Si", 0.8056, 0.721, 0.3143], ["N", 0.0769, 0.0398, 0.2361], ["Al", 0.6037, 0.7768, 0.8435], ["N", 0.1616, 0.8211, 0.5565], ["N", 0.8796, 0.8982, 0.7096], ["Al", 0.4074, 0.4316, 0.4892], ["Si", 0.6071, 0.3444, 0.4909], ["N", 0.2956, 0.0746, 0.6096], ["N", 0.9914, 0.4537, 0.322], ["N", 0.4857, 0.5318, 0.5535], ["Si", 0.0096, 0.4791, 0.4594], ["Al", 0.5424, 0.178, 0.3868], ["N", 0.4424, 0.9952, 0.3654], ["Si", 0.8202, 0.5615, 0.4799], ["Si", 0.1584, 0.2457, 0.609], ["N", 0.7142, 0.6861, 0.2571], ["N", 0.9221, 0.6798, 0.7518], ["N", 0.4173, 0.9748, 0.5314], ["N", 0.3746, 0.1483, 0.2718], ["Si", 0.3395, 0.819, 0.8582], ["N", 0.4038, 0.6221, 0.2646], ["N", 0.7565, 0.4291, 0.5281], ["Si", 0.8271, 0.9319, 0.3941], ["Si", 0.2028, 0.0372, 0.2696], ["Al", 0.0465, 0.4296, 0.6406], ["Si", 0.4153, 0.8401, 0.4931], ["Si", 0.7111, 0.3438, 0.6498], ["Al", 0.1121, 0.2514, 0.7281], ["N", 0.4996, 0.7716, 0.3706], ["Si", 0.9191, 0.0577, 0.6848], ["Al", 0.9945, 0.6258, 0.8129], ["Al", 0.1587, 0.5149, 0.7557], ["Al", 0.8854, 0.9363, 0.8469], ["N", 0.9856, 0.4944, 0.7628], ["N", 0.7438, 0.1705, 0.8078], ["Al", 0.5731, 0.6786, 0.3969], ["N", 0.7445, 0.8192, 0.8871], ["N", 0.8831, 0.8794, 0.3437], ["N", 0.1567, 0.4138, 0.698], ["Si", 0.957, 0.5698, 0.709], ["N", 0.6598, 0.4839, 0.4526], ["N", 0.7209, 0.8016, 0.4375], ["N", 0.9383, 0.5635, 0.4428], ["N", 0.1357, 0.1693, 0.5502], ["N", 0.095, 0.1408, 0.6656], ["N", 0.4111, 0.1545, 0.7031], ["Al", 0.5654, 0.9419, 0.3901], ["N", 0.1464, 0.4377, 0.8191], ["N", 0.758, 0.0321, 0.3868], ["Si", 0.8609, 0.8552, 0.4801], ["N", 0.1333, 0.3437, 0.2503], ["Si", 0.1062, 0.7775, 0.32], ["Si", 0.4034, 0.2195, 0.6455], ["N", 0.2975, 0.6882, 0.7391], ["N", 0.2199, 0.0363, 0.4854], ["N", 0.623, 0.4545, 0.7869], ["H", 0.025, 0.9755, 0.2072], ["H", 0.7557, 0.7265, 0.2225], ["H", 0.5514, 0.0493, 0.2163], ["H", 0.4186, 0.6661, 0.2292], ["H", 0.7436, 0.7738, 0.9207], ["H", 0.2426, 0.6488, 0.9181], ["H", 0.1512, 0.8438, 0.8418], ["H", 0.197, 0.3596, 0.9223]]}, "definitions": "The barrier for holes is the channel's valence edge less the insulator's, and that for electrons is the insulator's conduction edge less the channel's. By our own rule, the glass's valence edge passes over one filled level for every 20 anions, which in oxides usually puts it 0.2 to 0.7 eV under the highest, and with nitrogen can put it further. Its conduction edge passes over up to as many empty levels that are spread over fewer than ten atoms.", "run_times": ["r²SCAN and HSE06 on the channel in our DFT code, 2 runs (3 to 12 atoms): 24 to 45 s each on 16 vCPUs (AMD EPYC, Intel Xeon).", "melt, quench and vibrations of the glass with PET-MAD, 6 runs (130 atoms): 1,259 to 3,785 s each on 4 vCPUs (AMD EPYC, Intel Xeon).", "r²SCAN relaxation of the glass in our DFT code, 5 runs (130 atoms): 117 to 394 s each on 16 vCPUs (AMD EPYC, Intel Xeon).", "levels of the glass in our DFT code, once with HSE06 and twice with dielectric-dependent PBE0, 5 runs (130 atoms): 137 to 277 s each on 16 vCPUs (AMD EPYC, Intel Xeon).", "r²SCAN relaxation of the glass in our DFT code, with no result: 255 s on 16 vCPUs (Intel Xeon).", "melt and quench of the film with PET-MAD, 16 runs (171 atoms): 2,177 to 3,302 s each on 4 vCPUs (AMD EPYC).", "relaxation of the sheet on the film with PET-MAD and D3, 16 runs (207 atoms): 359 to 943 s each on 4 vCPUs (AMD EPYC).", "r²SCAN+rVV10 relaxation of the stack in our DFT code, 16 runs (207 atoms): 64 to 144 s each on 16 vCPUs (AMD EPYC, Intel Xeon)."]}